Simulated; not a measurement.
{"formula": "NaMg2(SeO3)2(OH)", "space_group": "Pnma", "property": "refractive index and optical absorption", "method": {"name": "r²SCAN by independent particles, moved to HSE06's gap, without excitons, local fields, phonons or spin–orbit coupling", "program": "dft", "known_error": "In our tests on 54 crystals with direct gaps over 1.2 eV, it missed the refractive index measured below the gap by 3% on average, while Abbe numbers were about a quarter too high, and absorption near the edge was often only half the measured."}, "notes": ["The onsets share the error of HSE06's gap. In our tests on 19 crystals other than halides to which it gave over 6 eV, HSE06 missed the measured gap, mostly an edge of absorption, by 0.65 eV on average, and was usually too narrow.", "The remaining notes are on the crystal's structure and ground state.", "The gap in r²SCAN is typically 20 to 30% too narrow, by our tests."], "values": {"refractive_index_at_long_wavelengths": 1.71, "electronic_permittivity": 2.92, "refractive_index_at_589_nm": 1.73, "refractive_index_at_589_nm_by_polarisation": {"along a": 1.73, "along b": 1.77, "along c": 1.7}, "birefringence_at_long_wavelengths": 0.065, "birefringence_at_589_nm": 0.07, "abbe_number": 43, "onset_of_direct_absorption_at_1_per_μm_eV": 6.09, "onset_above_band_gap_eV": 0.07, "onset_of_direct_absorption_at_10_per_μm_eV": 6.31, "direct_absorption_at_589_nm_per_μm": 0, "efficiency_of_an_ideal_solar_cell_0.5_μm_thick_by_direct_absorption_percent": 0.0}, "structure": {"cell": {"a": 13.232, "b": 6.049, "c": 8.265}, "sites": [["Na", "4c", 0.2502, 0.25, 0.3737], ["Mg", "4a", 0, 0, 0], ["Mg", "4c", 0.1131, 0.25, 0.7162], ["H", "4c", 0.1599, 0.25, 0.0328], ["Se", "4c", 0.3287, 0.25, 0.7269], ["Se", "4c", 0.4724, 0.25, 0.1199], ["O", "4c", 0.0871, 0.25, 0.47], ["O", "4c", 0.1001, 0.25, 0.9665], ["O", "4c", 0.3927, 0.25, 0.5446], ["O", "8d", 0.0182, 0.5303, 0.7494], ["O", "8d", 0.244, 0.0422, 0.697]], "relaxed_in": "r²SCAN", "starting_structure": "a calculated one from the Materials Project"}, "ground_state": {"method": "r²SCAN", "program": "dft", "energy_above_hull_meV_per_atom": 0, "magnetic_order": "none"}, "notes_on_the_results": {"notes": ["Every transition is moved up by 0.96 eV, which makes the least direct gap 6.03 eV, as in HSE06. That is also its band gap.", "The transition across r²SCAN's least direct gap, at Γ, is weak: its Kane energy 2|p|²/m is 0.31 eV, as a mean over polarisations (0.00 along a, 0.00 along b and 0.93 along c). The first transition at that point whose mean Kane energy is 1 eV or more lies 0.65 eV higher.", "Some polarisation reaches 1 per μm at 6.03 eV, and at 6.19 eV all of them do, a spread of 0.16 eV. By axis, it is first reached at 6.14 eV along a, 6.19 eV along b and 6.03 eV along c.", "Up to 13 eV, the mean ε₂, smoothed by 0.1 eV, has peaks of 3.5 at 7.2 eV and 3.0 at 9.4 eV."]}, "run_times": {"this_property": ["HSE06 single point with band energies (52 atoms, 12 k-points, bands at 7 k-points): 42 s on 32 vCPUs (AMD EPYC).", "r²SCAN single point with independent-particle optics (52 atoms, 36 k-points, 18-point k-mesh for the optics, 354 bands, k·p interpolation between the k-points): 67 s on 16 vCPUs (AMD EPYC).", "r²SCAN single point with independent-particle optics (52 atoms, 36 k-points, 1 k-point for the optics, 94 empty bands): 32 s on 16 vCPUs (AMD EPYC).", "Together these used 49 vCPU-minutes."]}}